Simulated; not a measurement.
{"formula": "RbScIn2Br6", "space_group": "R-3", "property": "relaxed structure and formation energy", "method": {"name": "r²SCAN+rVV10", "program": "dft"}, "notes": ["The hull is built from a list of measured and predicted phases of these elements, in the same method. Most of those were relaxed by a learned potential and then loosely by DFT, which in a few left the potential's cell as it was.", "In our tests the cohesive energies of 22 transition metals missed by 0.4 eV per atom on average, and a compound carries its elements' errors in proportion.", "The formation energy is relative to bcc Rb, hcp Sc (ferromagnetic in r²SCAN+rVV10, unlike the real metal; the moments lower that metal by about 40 meV per Sc atom), fcc In and solid Br₂.", "Our list of phases has no other structure of this formula, so none was compared.", "The gap of a halide in r²SCAN+rVV10 is typically 25 to 35% too narrow, by our tests."], "structure": {"cell": {"a": 8.526, "c": 16.943}, "sites": [["Rb", "3a", 0, 0, 0], ["Sc", "3b", 0, 0, 0.5], ["In", "6c", 0, 0, 0.2707], ["Br", "18f", 0.0307, 0.2646, 0.5917]], "relaxed_in": "r²SCAN+rVV10", "before_relaxation": {"source": "a calculated one from the Alexandria database", "space_group": "R3", "cell": {"a": 8.075, "c": 20.748}, "sites": [["Rb", "3a", 0, 0, 0], ["Sc", "3a", 0, 0, 0.4908], ["In", "3a", 0, 0, 0.2912], ["In", "3a", 0, 0, 0.7999], ["Br", "9b", 0.0321, 0.2909, 0.5605], ["Br", "9b", 0.0719, 0.6718, 0.0764]]}}, "values": {"formation_energy_eV_per_atom": -1.455, "energy_above_hull_meV_per_atom": 43, "cohesive_energy_eV_per_atom": 3.38, "band_gap_eV": 2.87, "gap_is_direct": false, "least_direct_gap_eV": 2.92, "density_g_per_cm3": 3.92, "volume_Å3_per_atom": 35.56, "magnetic_order": "none", "dimensions_of_bonding": 3, "is_polar": false, "nearest_neighbours_Å": {"Sc–Br": 2.64, "In–Br": 3.16, "Rb–Br": 3.34}, "neighbours": {"Rb": "6 Br at 3.34 Å", "Sc": "6 Br at 2.64 Å [ScBr₆ octahedron]", "In": "6 Br (3 at 3.16 and 3 at 3.44 Å)", "Br": "1 Sc at 2.64 Å, 2 In at 3.16 and 3.44 Å and 1 Rb at 3.34 Å"}, "shortest_distances_of_other_pairs_Å": {"Sc–In": 3.89}, "lowest_mixture_of_other_formulas": [{"formula": "Rb3Sc2Br9", "space_group": "P6_3/mmc", "share_of_atoms": 0.467, "formation_energy_eV_per_atom": -2.017, "structure_is_from": "the Materials Project"}, {"formula": "InBr", "space_group": "Cmcm", "share_of_atoms": 0.4, "formation_energy_eV_per_atom": -0.741, "structure_is_from": "the Materials Project"}, {"formula": "ScBr3", "space_group": "R-3", "share_of_atoms": 0.133, "formation_energy_eV_per_atom": -1.954, "structure_is_by_analogy": true}], "energy_above_that_mixture_meV_per_atom": 43}, "notes_on_the_results": {"notes": ["DFT reaches this structure both by itself and after a learned potential has taken the relaxation's first steps. No distortion of lower symmetry was looked for, except any that an order of spins or orbitals brings, so the crystal may be unstable against one.", "The crystal's relaxation began in space group R3 with 10 atoms in the primitive cell, and ended within 0.03 Å of the higher symmetry of space group R-3.", "Through its 6 Br, Sc shares faces with 2 In, and corners with 6 In. Through its 6 Br, In shares a face with 1 Sc, edges with 3 In, and corners with 3 Sc. That count leaves out Rb.", "No moments survive from a start with parallel spins.", "The band gap is indirect, from the zone-boundary point k = (0, 0, 1.5) to Γ. The least direct gap lies at Γ. Here k is in the reciprocal axes of the conventional cell."], "on_the_method": {"known_error": "On compounds with a large volume per atom in our tests, it missed measured formation enthalpies by 0.06 eV per atom and volumes by 1.7% on average. Its competing phases and elements may have used any of our builds. Put on one zero, their energies agreed within 0.13 meV per atom in nine of ten, but about one magnetic run in fifty ended in another state."}}, "run_times": {"relaxation_and_ground_state": ["The learned potential PET-MAD, first guess at the structure, which DFT may not use (10 atoms): 11 s on 4 vCPUs (Intel Xeon).", "r²SCAN+rVV10 single point, 2 runs (10 atoms, 3×3×3 k-mesh, spin-polarised): 15 s each on 4 vCPUs (Intel Xeon).", "r²SCAN+rVV10 relaxation, 4 runs (10 atoms): from 8 s (3×3×3 k-mesh, 2 steps) to 46 s (3×3×3 k-mesh, 11 steps) on 4 vCPUs (Intel Xeon), summing to 1.7 min.", "r²SCAN+rVV10 relaxation (10 atoms, 5×5×5 k-mesh, 2 steps): 8 s on 16 vCPUs (Intel Xeon).", "r²SCAN+rVV10 single point with band energies (10 atoms, 3×3×3 k-mesh, bands at 47 k-points): 7 s on 16 vCPUs (Intel Xeon).", "r²SCAN+rVV10 single point with band energies (10 atoms, 3×3×3 k-mesh, bands at 14 k-points): 16 s on 4 vCPUs (Intel Xeon).", "Together these used 15 vCPU-minutes."]}}